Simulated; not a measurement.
{"formula": "LaCrO4(OH)", "space_group": "P2_1/c", "property": "refractive index and optical absorption", "method": {"name": "r²SCAN by independent particles, moved to HSE06's gap, without excitons, local fields, phonons or spin–orbit coupling", "program": "dft", "known_error": "In our tests on 54 crystals with direct gaps over 1.2 eV, it missed the refractive index measured below the gap by 3% on average, while Abbe numbers were about a quarter too high, and absorption near the edge was often only half the measured."}, "notes": ["r²SCAN misplaces the f levels of La, so the transitions from or to them are unreliable.", "The chromate ion also absorbs light below this gap, by an excitation within the ion, so the gap is no edge of absorption. The onsets and the Abbe number are then too high, and the index too low.", "The onsets share the error of HSE06's gap. We have no test on chromates, and in our tests on 35 oxides of other early transition metals with wide gaps, HSE06 lay 1.0 eV above the measured edge of absorption on average.", "Coordinates of k are in the reciprocal axes of the conventional cell.", "The remaining notes are on the crystal's structure and ground state.", "In a chromate or an alkali metal's vanadate, the gap in r²SCAN can be too wide, as four were by 15 to 23% in our tests."], "values": {"refractive_index_at_long_wavelengths": 2.06, "electronic_permittivity": 4.24, "refractive_index_at_589_nm": 2.14, "refractive_index_at_589_nm_by_polarisation": {"at 22° from a": 2.11, "along b": 2.15, "at 44° from c": 2.15}, "birefringence_at_long_wavelengths": 0.044, "birefringence_at_589_nm": 0.048, "abbe_number": 19, "onset_of_direct_absorption_at_1_per_μm_eV": 4.17, "onset_above_band_gap_eV": 0.24, "onset_of_direct_absorption_at_10_per_μm_eV": 4.34, "direct_absorption_at_589_nm_per_μm": 0, "efficiency_of_an_ideal_solar_cell_0.5_μm_thick_by_direct_absorption_percent": 0.0}, "structure": {"cell": {"a": 4.729, "b": 13.181, "c": 7.228, "beta": 111.58}, "sites": [["La", "4e", 0.1664, 0.058, 0.2999], ["Cr", "4e", 0.4092, 0.1478, 0.8823], ["O", "4e", 0.1834, 0.0692, 0.9482], ["O", "4e", 0.2302, 0.5812, 0.0515], ["O", "4e", 0.2505, 0.2417, 0.3198], ["O", "4e", 0.2752, 0.6615, 0.4319], ["O", "4e", 0.472, 0.0962, 0.6943], ["H", "4e", 0.2176, 0.6486, -0.0043]], "relaxed_in": "r²SCAN", "starting_structure": "a measured one from the Crystallography Open Database"}, "ground_state": {"method": "r²SCAN", "program": "dft", "energy_above_hull_meV_per_atom": 0, "magnetic_order": "none"}, "notes_on_the_results": {"notes": ["Every transition is moved up by 1.18 eV, which makes the least direct gap 4.16 eV, as in HSE06. The band gap in HSE06 is 3.93 eV, and without phonons nothing is absorbed between the two.", "The transition across r²SCAN's least direct gap, at a point near k = (0.4, 0, −0.54), is weak: its Kane energy 2|p|²/m is 0.06 eV, as a mean over polarisations. That is summed over the 2 transitions within about 0.03 eV of the lowest. The first transition at that point whose mean Kane energy is 1 eV or more lies 2.16 eV higher.", "The polarisations' onsets lie close together: their spread, from where one reaches 1 per μm to where all do, is 0.08 eV.", "Up to 11 eV, the mean ε₂, smoothed, has peaks of 6.9 at 4.7 eV, 5.3 at 6.4 eV, 4.8 at 8.2 eV and 3.9 at 10.0 eV."]}, "run_times": {"this_property": ["HSE06 single point with band energies (32 atoms, 24 k-points, bands at 6 k-points): 53 s on 16 vCPUs (AMD EPYC).", "r²SCAN single point with independent-particle optics, 2 runs (32 atoms, 48 k-points): 23 s (1 k-point for the optics, 117 empty bands) and 6.7 min (160 empty bands) on 16 vCPUs (AMD EPYC).", "Together these used 2.1 vCPU-hours."]}}